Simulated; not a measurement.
{"formula": "GdScO3", "space_group": "Imma", "property": "relaxed structure and formation energy", "method": {"name": "r²SCAN", "program": "dft", "known_error": "On oxides and halides in our tests, it missed measured formation enthalpies by 0.07 eV per atom and volumes by 1% on average. Its competing phases and elements may have used any of our builds. Put on one zero, their energies agreed within 0.13 meV per atom in nine of ten, but about one magnetic run in fifty ended in another state."}, "notes": ["A learned potential took the relaxation's first steps, and DFT finished it. No distortion of lower symmetry was looked for, except any that an order of spins or orbitals brings, so the crystal may be unstable against one.", "The hull is built from a list of measured and predicted phases of these elements, in the same method. Most of those were relaxed by a learned potential and then loosely by DFT, which in a few left the potential's cell as it was.", "In our tests the cohesive energies of 22 transition metals missed by 0.4 eV per atom on average, and a compound carries its elements' errors in proportion.", "A label such as O1 counts that element's sites, in the structure's order.", "The formation energy is relative to ferromagnetic hcp Gd, hcp Sc (ferromagnetic in r²SCAN, unlike the real metal; the moments lower that metal by about 40 meV per Sc atom) and O₂ molecules.", "The gap in r²SCAN is typically 20 to 30% too narrow, by our tests.", "r²SCAN can choose the wrong magnetic order, or give one to a crystal that really has none."], "values": {"formation_energy_eV_per_atom": -3.747, "energy_above_hull_meV_per_atom": 54, "cohesive_energy_eV_per_atom": 7.06, "band_gap_eV": 4.23, "gap_is_direct": true, "least_direct_gap_eV": 4.23, "density_g_per_cm3": 6.55, "volume_Å3_per_atom": 12.68, "magnetic_order": "antiferromagnetic", "kind_of_order_is_decided_in_this_method": true, "net_moment_μB_per_formula_unit": 0.0, "dimensions_of_bonding": 3, "is_polar": false, "nearest_neighbours_Å": {"Sc–O": 2.07, "Gd–O": 2.24}, "neighbours": {"Gd": "7 O (1 at 2.24, 4 at 2.35 and 2 at 2.94 Å) [5 more O at 3.33 to 3.36 Å]", "Sc": "6 O (4 at 2.07 and 2 at 2.14 Å) [ScO₆ octahedron, angles 86 to 94°]", "O1": "2 Sc at 2.14 Å and 3 Gd (1 at 2.24 and 2 at 2.94 Å)", "O2": "2 Sc at 2.07 Å (146° apart) and 2 Gd at 2.35 Å"}, "shortest_distances_of_other_pairs_Å": {"Gd–Sc": 3.31, "Gd–Gd": 3.73, "Sc–Sc": 3.96}, "lowest_mixture_of_other_formulas": [{"formula": "Gd3ScO6", "space_group": "R-3", "share_of_atoms": 0.667, "formation_energy_eV_per_atom": -3.763, "structure_is_by_analogy": true}, {"formula": "Sc2O3", "space_group": "Ia-3", "share_of_atoms": 0.333, "formation_energy_eV_per_atom": -3.857, "structure_is_from": "the Materials Project"}], "energy_above_that_mixture_meV_per_atom": 48}, "measured": ["Measured on GdScO3 (perovskite, Pnma): density 6.638 g/cm³ (from unit-cell volume).", "Measured on GdScO3 (Pnma): volume 12.47 Å³/atom (diffraction)."], "structure": {"cell": {"a": 5.622, "b": 8.094, "c": 5.574}, "sites": [["Gd", "4e", 0, 0.25, 0.4702], ["Sc", "4a", 0, 0, 0], ["O", "4e", 0, 0.25, 0.8724], ["O", "8g", 0.25, 0.0737, 0.25]], "relaxed_in": "r²SCAN", "before_relaxation": {"source": "a calculated one from the Open Quantum Materials Database", "space_group": "Imma", "cell": {"a": 5.586, "b": 8.038, "c": 5.562}, "sites": [["Gd", "4e", 0, 0.25, 0.4691], ["Sc", "4a", 0, 0, 0], ["O", "4e", 0, 0.25, 0.871], ["O", "8g", 0.25, 0.0746, 0.25]]}}, "notes_on_the_results": {"notes": ["Through its 7 O, Gd shares edges with 4 Gd and 6 Sc, and corners with 2 Gd and 2 Sc. Through its 6 O, Sc shares edges with 6 Gd, and corners with 2 Gd and 6 Sc (Sc–O–Sc 141 to 146°).", "The crystal lies 54 meV per atom above another structure of this formula, a measured one (COD 1539552) in space group Pnma. That structure has a formation energy of −3.801 eV per atom and 12.5 Å³ per atom, and is listed with 20 atoms in its primitive cell. On its own mesh of k-points, that structure's gap is 4.6 eV in r²SCAN (a full calculation may find another magnetic order, and a gap that differs by about 1 eV).", "The band gap is direct, at Γ."]}, "run_times": {"relaxation_and_ground_state": ["The learned potential PET-OMat, first guess at the structure, which DFT may not use (10 atoms): 14 s on 4 vCPUs (AMD EPYC).", "r²SCAN single point, 11 runs (spin-polarised): from 9 s (10 atoms, 72 k-points, light settings) to 24 s (20 atoms, 32 k-points, light settings) on 4 vCPUs (AMD EPYC), summing to 2.9 min.", "r²SCAN single point (20 atoms, 32 k-points, spin-polarised, light settings): 5 s on 16 vCPUs (AMD EPYC).", "r²SCAN relaxation (10 atoms, 72 k-points, spin-polarised, 5 steps): 21 s on 4 vCPUs (AMD EPYC).", "r²SCAN single point (10 atoms, 300 k-points, spin-polarised): 26 s on 4 vCPUs (AMD EPYC).", "r²SCAN single point with band energies (10 atoms, 300 k-points, bands at 95 k-points, spin-polarised): 19 s on 16 vCPUs (AMD EPYC).", "r²SCAN single point with band energies (10 atoms, 300 k-points, bands at 4 k-points, spin-polarised): 27 s on 4 vCPUs (AMD EPYC).", "Together these used 24 vCPU-minutes."]}}